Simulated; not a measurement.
{"formula": "MgGa2O4", "space_group": "P4_122", "property": "point defect", "of": {"defect": "O vacancy", "site": ["O", "8d", 0.0106, 0.2579, 0.751]}, "method": {"name": "r²SCAN supercell at one k-point, searched from several starting structures in PBEsol, corrected for its size, and set against HSE06's band edges", "program": "VASP 6.6.1, with our DFT code for the band edges and the permittivity, and pydefect 0.10.1 for the correction", "known_error": "Seven anion vacancies' levels were 0.6 eV from measured ones on average; formation energies were 0.5 eV off for Schottky and Frenkel pairs, nearly all in halides, and a like calculation of neutral oxygen vacancies was 0.8 eV off."}, "notes": ["The remaining notes are on the crystal's structure and ground state.", "The gap in r²SCAN is typically 20 to 30% too narrow, by our tests."], "caution": "Some of these results are doubtful; see the notes after them.", "values": {"host_band_gap_eV": 4.76, "stable_charges": [2, 1, 0], "further_charges_may_be_stable": true, "transition_levels": [{"charges": "+2/+1", "above_valence_band_eV": 2.81, "below_conduction_band_eV": 1.94}, {"charges": "+1/0", "above_valence_band_eV": 2.89, "below_conduction_band_eV": 1.87}], "formation_energy_with_fermi_level_at_valence_band_top_eV": {"+2": -3.9, "+1": -1.09, "0": 1.8}, "formation_energy_with_fermi_level_in_mid_gap_eV": 0.86, "growth_for_these_energies": {"favours_the_defect": "most", "chemical_potentials_from_elements_at_0_K_eV": {"O": -3.6}, "in_equilibrium_with": ["elemental Ga", "solid MgO from the Materials Project"]}, "opposite_growth": {"chemical_potentials_from_elements_at_0_K_eV": {"O": -1.1}, "in_equilibrium_with": ["O₂ gas at 1000 K and 1 bar"], "adds_to_formation_energy_eV": 2.5}, "unpaired_electrons": {"+2": 0, "+1": 1, "0": 0}, "capture_of_a_carrier": {"charge_before": 1, "captures": "hole", "zero_phonon_line_eV": 2.81, "relaxation_energy_eV": 1.55, "mean_phonon_energy_meV": 43, "huang_rhys_factor": 35.7, "classical_barrier_to_nonradiative_capture_eV": 0.26, "emission_peak_if_radiative_eV": 1.27, "emission_width_at_300_K_eV": 0.74}}, "structure": {"cell": {"a": 5.849, "c": 8.264}, "sites": [["Mg", "4a", 0, 0.2448, 0], ["Ga", "4b", 0.5, 0.2427, 0], ["Ga", "4c", 0.2533, 0.2533, 0.375], ["O", "8d", 0.0106, 0.2579, 0.751], ["O", "8d", 0.258, 0.4865, 0.9899]], "relaxed_in": "r²SCAN", "starting_structure": "a calculated one from the Open Quantum Materials Database"}, "ground_state": {"method": "r²SCAN", "program": "our DFT code", "energy_above_hull_meV_per_atom": 0, "magnetic_order": "none"}, "notes_on_the_results": {"notes": ["Charges from +2 to 0 were calculated, in a supercell of 112 atoms whose images lie 11.7 Å apart. There, at one mean-value k-point, away from Γ, VASP relaxed seven defect structures with PBEsol, and then, with r²SCAN, the best at each charge that the defect held. A relaxation stops, often at its first step in the second functional, once it is predicted to gain under 4 meV more in the first or 8 meV in the second, and that gain is counted. One that runs out of steps may have up to 50 meV left. The size correction (after Kumagai and Oba) uses a static permittivity of 9.5 to 9.6 by axis. Of two sites it is on the one that is lowest at a charge of +2, by 0.16 eV in PBEsol. Its other charges were started only there, and on another site its levels may differ.", "Aligned by the mean electrostatic potential, HSE06's valence-band top lies 0.81 eV below r²SCAN's, and its conduction-band bottom 0.29 eV above r²SCAN's, whose gap is 3.66 eV with the supercell's settings. Unless it is said below, a deep level stays put while those edges move, so its depth changes by that edge's shift.", "At a charge of +2, its 2 nearest Ga (at first 1.86 to 1.96 Å away) move by 0.3 to 0.8 Å outwards, and its 2 nearest Mg (at first 2.05 Å away) move about 0.2 Å outwards. At a charge of +1, with one unpaired electron and 38% of the atoms' spin on one Ga, its 2 nearest Ga (at first 1.86 to 1.96 Å away) move about 0.1 Å outwards, and its 2 nearest Mg (at first 2.05 Å away) move about 0.15 Å outwards. At a charge of 0, its 2 nearest Ga (at first 1.86 to 1.96 Å away) move by up to 0.2 Å inwards, and its 2 nearest Mg (at first 2.05 Å away) move about 0.05 Å outwards.", "At a charge of +1 the defect can capture a hole from the valence-band top, which frees 2.81 eV. The atoms then move, by 6.7 amu^½ Å in mass-weighted distance, and give 1.55 eV to phonons, so the emission peaks at 1.27 eV. Of that relaxation, 0.41 eV is the correction for the cell's size, mostly for the ions' polarisation beyond it. The motion and its forces are only those within the cell. By the forces that set off that motion, the phonons' mean energy is 43 meV, and so the Huang–Rhys factor is 36. That makes the band 0.61 eV wide at half its height in the cold, and 0.74 eV at 300 K. The two states' parabolas cross 0.26 eV up, which is the classical barrier to capture without light. Any error in HSE06's gap passes into these energies. Stiff modes rule the phonons' mean energy, so the Huang–Rhys factor is a lower bound. The hole is taken from its band's edge, though by this method it first traps itself in this crystal, by 0.57 eV, which would lower the zero-phonon line by as much. In our tests in GaN, this method's emission peaks were 0.15 to 0.9 eV too low.", "No run was made at a negative charge, since the search stops where PBEsol shows no level of the defect's own for more electrons, so such a state isn't ruled out.", "O₂ is taken as no richer than at 1000 K and 1 bar, and all else is at 0 K. With the Fermi level less than 1.95 eV above the valence-band top its energy is below zero, so it would form until it had pushed the Fermi level back.", "The charge +1 is stable by only 0.04 eV, which is within this method's error, so it may not be stable at all. HSE06 often makes so wide a gap too narrow, by a few tenths of an eV or, in the widest, by over 2 eV, so levels may lie further from one edge or both than is given, and one just inside the true gap may be missed. The edges' error also passes into the formation energies of charged states, and of those with a shallow or localised carrier."]}, "run_times": {"this_property": ["Our DFT code, r²SCAN single point (28 atoms, 36 k-points): 18 s on 4 vCPUs (AMD EPYC).", "Our DFT code, HSE06 single point (28 atoms, 32 k-points): 75 s on 16 vCPUs (AMD EPYC).", "Our DFT code, r²SCAN single point with band energies (28 atoms, 64 k-points, bands at 4 k-points): 19 s on 4 vCPUs (Intel Xeon).", "Our DFT code, r²SCAN DFPT Γ-point phonons, permittivity and Born charges with their ground state (28 atoms, 36 k-points, further k-points of its own for the field's response): 76 s on 16 vCPUs (AMD EPYC).", "pydefect, finite-size charge corrections, 9 runs: 2 to 3 s each on 4 vCPUs, summing to 19 s.", "Its runs, timed or not, include those on the perfect crystal, and any on an element, but not those behind its hull of competing phases."]}}